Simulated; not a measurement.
{"formula": "Rb3NbF7", "space_group": "Cm", "property": "relaxed structure and formation energy", "method": {"name": "r²SCAN", "program": "dft", "known_error": "On oxides and halides in our tests, it missed measured formation enthalpies by 0.07 eV per atom and volumes by 1% on average. Its competing phases and elements may have used any of our builds. Put on one zero, their energies agreed within 0.13 meV per atom in nine of ten, but about one magnetic run in fifty ended in another state."}, "notes": ["A learned potential took the relaxation's first steps, and DFT finished it. No distortion of lower symmetry was looked for, except any that an order of spins or orbitals brings, so the crystal may be unstable against one.", "The hull is built from a list of measured and predicted phases of these elements, in the same method. Most of those were relaxed by a learned potential and then loosely by DFT, which in a few left the potential's cell as it was.", "In our tests the cohesive energies of 22 transition metals missed by 0.4 eV per atom on average, and a compound carries its elements' errors in proportion.", "A label such as Rb1 counts that element's sites, in the structure's order.", "The formation energy is relative to bcc Rb, bcc Nb and F₂ molecules.", "Our list of phases has no other structure of this formula, so none was compared.", "r²SCAN can choose the wrong magnetic order, or give one to a crystal that really has none."], "caution": "Some of these results are doubtful; see the notes after them.", "values": {"formation_energy_eV_per_atom": -3.179, "energy_above_hull_meV_per_atom": 21, "cohesive_energy_eV_per_atom": 4.53, "band_gap_eV": 0.6, "gap_is_direct": true, "least_direct_gap_eV": 0.6, "density_g_per_cm3": 3.72, "volume_Å3_per_atom": 19.57, "magnetic_order": "ferromagnetic", "kind_of_order_is_decided_in_this_method": false, "net_moment_μB_per_formula_unit": 1.0, "dimensions_of_bonding": 3, "is_polar": true, "nearest_neighbours_Å": {"Nb–F": 2.03, "Rb–F": 2.72}, "neighbours": {"Rb1": "7 F at 2.72 to 3.12 Å", "Rb2": "7 F at 2.72 to 2.96 Å", "Nb": "7 F (1 at 2.03, 3 at 2.04 and 3 at 2.07 Å)", "F1, F2, F3 and F5": "1 Nb at 2.03 to 2.07 Å and 3 Rb at 2.72 to 2.89 Å", "F4": "1 Nb at 2.04 Å and 3 Rb (1 at 2.84, 1 at 2.96 and 1 at 3.12 Å)"}, "lowest_mixture_of_other_formulas": [{"formula": "Rb3NbF8", "space_group": "P6_3mc", "share_of_atoms": 0.873, "formation_energy_eV_per_atom": -3.307, "structure_is_by_analogy": true}, {"formula": "RbF", "space_group": "Fm-3m", "share_of_atoms": 0.109, "formation_energy_eV_per_atom": -2.87, "structure_is_from": "the Materials Project"}, {"formula": "Nb", "share_of_atoms": 0.018}], "energy_above_that_mixture_meV_per_atom": 21}, "structure": {"cell": {"a": 8.796, "b": 8.49, "c": 6.989, "beta": 124.41}, "sites": [["Rb", "2a", 0, 0, 0], ["Rb", "4b", 0.006, 0.2639, 0.5051], ["Nb", "2a", 0.4573, 0, 0.9703], ["F", "2a", 0.1727, 0, 0.7625], ["F", "2a", 0.3669, 0, 0.1831], ["F", "2a", 0.6288, 0, 0.8623], ["F", "4b", 0.135, 0.3372, 0.2052], ["F", "4b", 0.3817, 0.2082, 0.7853]], "relaxed_in": "r²SCAN", "before_relaxation": {"source": "a calculated one from the Alexandria database", "space_group": "Cm", "cell": {"a": 8.837, "b": 8.759, "c": 7.058, "beta": 124.1}, "sites": [["Rb", "2a", 0, 0, 0], ["Rb", "4b", 0.0096, 0.2641, 0.5164], ["Nb", "2a", 0.463, 0, 0.9844], ["F", "2a", 0.1771, 0, 0.7632], ["F", "2a", 0.3696, 0, 0.1993], ["F", "2a", 0.6301, 0, 0.8644], ["F", "4b", 0.1436, 0.3459, 0.2292], ["F", "4b", 0.3886, 0.2073, 0.8057]]}}, "notes_on_the_results": {"notes": ["The lowest orders that were compared lie within 1 meV per magnetic atom of each other, so in this method the crystal would order only below about 10 K, if at all, unless other pairs of spins couple more strongly.", "The relaxed crystal is itself among the listed phases, one from Alexandria.", "The magnetic order is undecided, since the lowest states are too close to rank with confidence.", "The band gap is direct, at the zone-boundary point k = (0.5, 0.5, −0.5). Both edges of the gap belong to the majority spin. The conduction bands are as low at the zone-boundary point k = (0, 1, 0), to within 0.01 eV. Here k is in the reciprocal axes of the conventional cell.", "Without a U, the gap in r²SCAN of a compound with moments on an open d shell can be several times too narrow."]}, "run_times": {"relaxation_and_ground_state": ["The learned potential PET-MAD, first guess at the structure, which DFT may not use (11 atoms): 27 s on 4 vCPUs (Intel Xeon).", "r²SCAN single point, 4 runs (11 atoms): from 15 s (60 k-points, light settings) to 35 s (4×4×4 k-mesh, spin-polarised, light settings) on 4 vCPUs (Intel Xeon), summing to 1.8 min.", "r²SCAN single point, 8 runs (spin-polarised): from 6 s (22 atoms, 30 k-points, light settings) to 37 s (22 atoms, 90 k-points) on 16 vCPUs, summing to 94 s.", "r²SCAN relaxation (11 atoms, 100 k-points, spin-polarised, 5 steps): 13 s on 16 vCPUs (AMD EPYC).", "r²SCAN single point with band energies, 2 runs (11 atoms, 180 k-points, spin-polarised): 13 s (bands at 194 k-points) and 15 s (bands at 73 k-points) on 16 vCPUs (AMD EPYC).", "Together these used 45 vCPU-minutes."]}}